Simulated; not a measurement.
{"formula": "KNa2MnCl6", "space_group": "P1", "property": "band gap", "method": {"name": "HSE06, without phonons or spin–orbit coupling", "program": "dft", "known_error": "In our tests on 44 magnetic insulators of 3d metals, HSE06 missed the measured gap, mostly an edge of absorption, by 0.7 eV on average, and was usually too wide."}, "notes": ["The least direct gap is taken within one spin.", "HSE06's band edges were sought on its k-mesh, at points where the ground state's bands lie at or near their edges, and where its own levels pointed to a narrower gap. So a place that symmetry doesn't fix is usually taken from those bands, and is only rough.", "Coordinates of k are in the reciprocal axes of the conventional cell.", "The remaining notes are on the crystal's structure and ground state.", "r²SCAN+U+rVV10 can choose the wrong magnetic order, or give one to a crystal that really has none."], "caution": "The crystal's structure or ground state is in some doubt; see the notes after the results.", "values": {"band_gap_eV": 1.8, "gap_type": "indirect", "valence_top_at": "zone-boundary point k = (0, 0, 0.5)", "conduction_bottom_at": "zone-boundary point k = (0.5, 0.5, 0)", "least_direct_gap_eV": 1.83, "least_direct_gap_at": "near k = (0.31, 0.41, −0.25)", "sizes_of_the_largest_moments_within_atomic_spheres_μB": {"Mn": 3.77}}, "structure": {"cell": {"a": 6.749, "b": 6.801, "c": 7.25, "alpha": 65.34, "beta": 62.36, "gamma": 63.17}, "sites": [["K", "1a", 0, 0, 0], ["Na", "1a", 0.2816, 0.285, 0.1371], ["Na", "1a", 0.8129, 0.8172, 0.5836], ["Mn", "1a", 0.4799, 0.4886, 0.5508], ["Cl", "1a", 0.1113, 0.441, 0.777], ["Cl", "1a", 0.2454, 0.8591, 0.3277], ["Cl", "1a", 0.4347, 0.6662, 0.7871], ["Cl", "1a", 0.5543, 0.2654, 0.3395], ["Cl", "1a", 0.6543, 0.1144, 0.8038], ["Cl", "1a", 0.8351, 0.5678, 0.3342]], "relaxed_in": "r²SCAN+U+rVV10 (U = 1.7 eV on Mn)", "starting_structure": "a calculated one from the Alexandria database"}, "ground_state": {"method": "r²SCAN+U+rVV10", "program": "dft", "energy_above_hull_meV_per_atom": 69, "band_gap_eV": 0.7, "magnetic_order": "ferromagnetic", "kind_of_order_is_decided_in_this_method": false}, "notes_on_the_results": {"notes": ["Both edges belong to the majority spin.", "The remaining notes are on the crystal's structure and ground state.", "The magnetic order is undecided, since the lowest states are too close to rank with confidence."]}, "run_times": {"this_property": ["HSE06 single point with band energies (10 atoms, 3×3×3 k-mesh, bands at 9 k-points, spin-polarised): 57 s on 16 vCPUs (Intel Xeon)."]}}